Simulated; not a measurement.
{"formula": "ZrZn2", "space_group": "Fd-3m", "property": "relaxed structure and formation energy", "method": {"name": "r²SCAN", "program": "our DFT code", "known_error": "On alloys and other crystals with few anions or none in our tests, it missed measured formation enthalpies by 0.05 eV per atom and volumes by 1.5% on average."}, "notes": ["A learned potential took the relaxation's first steps, and DFT finished it. No distortion of lower symmetry was looked for, except any that an order of spins or orbitals brings, so the crystal may be unstable against one.", "The hull is built from a list of measured and predicted phases of these elements, in the same method. Most of those were relaxed by a learned potential and then loosely by DFT, which in a few left the potential's cell as it was.", "In our tests the cohesive energies of 22 transition metals missed by 0.4 eV per atom on average, and a compound carries its elements' errors in proportion.", "The states at the Fermi level are averaged over about 0.1 eV.", "The formation energy is relative to ω-Zr (lower in r²SCAN than its usual form) and hcp Zn.", "r²SCAN can give a metal moments that are too large, or that the real one lacks, and can choose the wrong order."], "values": {"formation_energy_eV_per_atom": -0.374, "energy_above_hull_meV_per_atom": 0, "cohesive_energy_eV_per_atom": 3.25, "band_gap_eV": 0.0, "states_at_fermi_level_per_eV_per_atom": 0.44, "unenhanced_sommerfeld_coefficient_mJ_per_K2_per_mol_of_atoms": 1.03, "density_g_per_cm3": 7.41, "volume_Å3_per_atom": 16.57, "magnetic_order": "ferromagnetic", "kind_of_order_is_decided_in_this_method": true, "net_moment_μB_per_formula_unit": 1.1, "dimensions_of_bonding": 3, "is_polar": false, "nearest_neighbours_Å": {"Zn–Zn": 2.6, "Zr–Zn": 3.05}, "neighbours": {"Zr": "12 Zn at 3.05 Å and 4 Zr at 3.18 Å", "Zn": "6 Zn at 2.60 Å and 6 Zr at 3.05 Å [icosahedron]"}, "lowest_mixture_of_other_formulas": [{"formula": "ZrZn3", "space_group": "P6_3/mmc", "share_of_atoms": 0.667, "formation_energy_eV_per_atom": -0.322, "structure_is_from": "the Materials Project"}, {"formula": "ZrZn", "space_group": "Pm-3m", "share_of_atoms": 0.333, "formation_energy_eV_per_atom": -0.322, "structure_is_from": "the Materials Project"}], "energy_above_that_mixture_meV_per_atom": -52}, "measured": ["Measured at an unlisted temperature: a = 7.397 Å (Schreurs et al., Materials Research Bulletin 24, 1141, 1989; COD 1540924). The relaxed volume is 1.7% smaller.", "The measured magnetic order is ferromagnetic, by magnetisation measurements, at low temperature (quoted by Sutherland et al., arXiv:1110.5240, 2011).", "The measured net moment is about 0.17 μB per formula unit, at 1.8 K, by magnetisation measurements (quoted by Yelland et al., arXiv:cond-mat/0510384, 2005).", "The measured Curie temperature is 28.5 K, on samples of the highest quality (quoted by Sutherland et al., arXiv:1110.5240, 2011).", "The measured Debye temperature is about 340 K, from the low-temperature heat capacity, on a single crystal (Faißt et al., in a conference abstract).", "The measured melting point is 1453 K (quoted by Yelland et al., arXiv:cond-mat/0502341, 2005).", "The measured Sommerfeld coefficient is 45 mJ/K² per mole of formula units, at a low temperature, from the heat capacity, on a single crystal (Yelland et al., arXiv:cond-mat/0510384, 2005).", "A real order can be non-collinear, or repeat over a longer distance than any of the few arrangements that are calculated.", "A measured moment includes the orbital part, which a calculation without spin–orbit coupling leaves out.", "Measured: Sommerfeld coefficient 12.7 mJ/(K²·mol of atoms) (cubic Laves, MgCu2 type, zero magnetic field, low-temperature heat capacity).", "Measured: Sommerfeld coefficient 12.7 mJ/(K²·mol of atoms) (MgCu2 type, low-temperature heat capacity).", "Measured: band gap 0 eV (cubic Laves, MgCu2 type, a metal, no gap).", "Measured: density 7.16 g/cm³ (cubic).", "Measured: formation enthalpy -148 kJ/mol (298 K).", "Measured: saturation moment per atom 0.04 μB (0 K, sample A).", "Measured: saturation moment per atom 0.04 μB (ground state).", "Measured: saturation moment per atom 0.0523 μB (polycrystal, zero field, extrapolated from 2-4 T, magnetization).", "Measured: volume 16.86 Å³/atom (diffraction)."], "structure": {"origin_choice": 2, "cell": {"a": 7.354}, "sites": [["Zr", "8a", 0.125, 0.125, 0.125], ["Zn", "16d", 0.5, 0.5, 0.5]], "relaxed_in": "r²SCAN", "before_relaxation": {"source": "a measured one from the Crystallography Open Database", "space_group": "Fd-3m", "origin_choice": 2, "cell": {"a": 7.397}, "sites": [["Zr", "8a", 0.125, 0.125, 0.125], ["Zn", "16d", 0.5, 0.5, 0.5]]}}, "notes_on_the_results": {"notes": ["Only estimates put some other structures of this formula higher, so one may still be lower. They rest partly on stored DFT results in our DFT code's r²SCAN and VASP's r²SCAN, shifted by a fit to the scale of our DFT code's r²SCAN, and partly on a structure that a learned potential relaxed, and DFT didn't. The nearest are in space groups P6_3/mmc and P6/mmm, and are estimated to lie about 5 and 25 meV per atom higher.", "The relaxed crystal is itself among the listed phases, one from the Materials Project, and the Materials Project or the COD lists a sample in its space group."]}, "run_times": {"relaxation_and_ground_state": ["Our DFT code, r²SCAN single point, 8 runs: from 8 s (6 atoms, 5×5×5 k-mesh, spin-polarised) to 25 s (6 atoms, 1,024 k-points, spin-polarised) on 4 vCPUs (Intel Xeon), summing to 2.0 min.", "Our DFT code, r²SCAN single point, 3 runs (spin-polarised): from 10 s (12 atoms, 216 k-points, light settings) to 18 s (24 atoms, 108 k-points, light settings) on 16 vCPUs (Intel Xeon), summing to 39 s.", "Our DFT code, r²SCAN relaxation (6 atoms, 7×7×7 k-mesh, spin-polarised, 4 steps): 20 s on 4 vCPUs (Intel Xeon).", "Our DFT code, r²SCAN relaxation (12 atoms, 196 k-points, spin-polarised, 6 steps): 28 s on 16 vCPUs (Intel Xeon).", "Our DFT code, r²SCAN single point with band energies (6 atoms, 1,024 k-points, bands at 96 k-points, spin-polarised): 18 s on 4 vCPUs (Intel Xeon).", "Together these used 29 vCPU-minutes."]}}